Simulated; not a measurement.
{"formula": "TbTmAg2O4", "space_group": "P-3m1", "property": "relaxed structure and formation energy", "method": {"name": "r²SCAN", "program": "our DFT code", "known_error": "On compounds of trivalent lanthanides with 4f in the core in our tests, it missed measured volumes by 1.5% and five formation enthalpies by 0.1 eV per atom on average. Its competing phases and elements may have used any of our builds. Put on one zero, their energies agreed within 0.13 meV per atom in nine of ten, but about one magnetic run in fifty ended in another state."}, "notes": ["A learned potential took the relaxation's first steps, and DFT finished it. No distortion of lower symmetry was looked for, except any that an order of spins or orbitals brings, so the crystal may be unstable against one.", "The hull is built from a list of measured and predicted phases of these elements, in the same method. Most of those were relaxed by a learned potential and then loosely by DFT, which in a few left the potential's cell as it was.", "A label such as O1 counts that element's sites, in the structure's order.", "Our list of phases has no other structure of this formula, so none was compared.", "Tb and Tm are calculated as trivalent, with their 4f electrons held in the core, so those moments and levels are left out. Their PAW files are pslibrary's, regenerated with an added f projector that was set by agreement with VASP.", "r²SCAN puts Cu's and Ag's filled d levels too high, so such a compound's gap is typically 0.8 to 1.5 eV too narrow, and can close."], "values": {"formation_energy_eV_per_atom": -2.518, "energy_above_hull_meV_per_atom": 7, "band_gap_eV": 2.77, "gap_is_direct": false, "least_direct_gap_eV": 3.1, "density_g_per_cm3": 7.78, "volume_Å3_per_atom": 16.22, "magnetic_order_without_4f_moments": "none", "dimensions_of_bonding": 3, "is_polar": false, "nearest_neighbours_Å": {"Ag–O": 2.06, "Tm–O": 2.25, "Tb–O": 2.28}, "neighbours": {"Ag": "2 O at 2.06 Å (180° apart)", "Tb": "6 O at 2.28 Å [TbO₆ octahedron, angles 80 to 100°]", "Tm": "6 O at 2.25 Å [TmO₆ octahedron, angles 79 to 101°]", "O1": "1 Ag at 2.06 Å and 3 Tb at 2.28 Å", "O2": "1 Ag at 2.06 Å and 3 Tm at 2.25 Å"}, "shortest_distances_of_other_pairs_Å": {"Ag–Ag": 3.47, "Tb–Tb": 3.47, "Tm–Tm": 3.47, "Ag–Tm": 3.67, "Ag–Tb": 3.72}, "lowest_mixture_of_other_formulas": [{"formula": "TmAgO2", "space_group": "P6_3/mmc", "share_of_atoms": 0.481, "formation_energy_eV_per_atom": -2.572, "structure_is_by_analogy": true}, {"formula": "Tb3AgO6", "space_group": "P-1", "share_of_atoms": 0.185, "formation_energy_eV_per_atom": -2.967, "structure_is_from": "OQMD"}, {"formula": "Tb15TmO24", "space_group": "C2", "share_of_atoms": 0.185, "formation_energy_eV_per_atom": -3.878, "structure_is_by_analogy": true}, {"formula": "Ag3O", "space_group": "P-31m", "share_of_atoms": 0.148, "formation_energy_eV_per_atom": -0.128, "structure_is_from": "the Materials Project"}], "energy_above_that_mixture_meV_per_atom": 7}, "structure": {"cell": {"a": 3.474, "c": 12.413}, "sites": [["Ag", "2d", "1/3", "2/3", 0.2525], ["Tb", "1a", 0, 0, 0], ["Tm", "1b", 0, 0, 0.5], ["O", "2d", "1/3", "2/3", 0.0866], ["O", "2d", "1/3", "2/3", 0.4185]], "relaxed_in": "r²SCAN", "before_relaxation": {"source": "a calculated one from the Open Quantum Materials Database", "space_group": "P-3m1", "cell": {"a": 3.457, "c": 12.51}, "sites": [["Ag", "2d", "1/3", "2/3", 0.2523], ["Tb", "1a", 0, 0, 0], ["Tm", "1b", 0, 0, 0.5], ["O", "2d", "1/3", "2/3", 0.0868], ["O", "2d", "1/3", "2/3", 0.4179]]}}, "notes_on_the_results": {"notes": ["Through its 6 O, Tb shares edges with 6 Tb. Through its 6 O, Tm shares edges with 6 Tm. That count leaves out Ag.", "The formation energy is relative to fcc Ag, hcp Tb (taken without spin, though weak 5d moments would lower that metal by about 20 meV per atom in r²SCAN with 4f frozen), hcp Tm (taken without spin, though weak 5d moments would lower that metal by about 25 meV per atom in r²SCAN with 4f frozen) and O₂ molecules.", "Holding 4f in the core leaves false steps in formation energy from one lanthanide to the next. In our tests against measurement, and relative to La₂O₃, the sesquioxides in plain r²SCAN are bound too weakly by 0.4 eV for each Pr, 0.25 for Nd and 0.1 for Sm, and too strongly by up to 0.1 for Tb to Er and 0.2 for Tm. Gd's and Lu's, with 4f in the valence, are 0.15 and 0.2 too weak on that scale. The steps are smaller in alloys. The energy above the hull mostly cancels these steps. A frozen 4f shell overstates the lanthanides' contraction. In our r²SCAN tests against measured cells, insulators' volumes were typically 2% too large with Pr or Nd and 1 to 2% too small with Dy to Tm, against 0.5% too large with Y, La or Lu. Tb's filled 4f level can really lie above the anions' bands, and narrow the gap greatly. Tb₂O₃'s measured optical gap is 3.8 eV (quoted by Gillen et al., arXiv:1208.0503), while in our test HSE06 gave 5.1 with Tb's 4f shell frozen. Tm's empty 4f level may really lie below the conduction band, and narrow the gap.", "No moments survive from a start with parallel spins.", "The band gap is indirect, from M to Γ. The least direct gap lies at Γ."]}, "run_times": {"relaxation_and_ground_state": ["The learned potential PET-OMat, first guess at the structure, which DFT may not use (8 atoms): 11 s on 4 vCPUs (AMD EPYC).", "Our DFT code, r²SCAN single point, 2 runs (8 atoms): 11 s (98 k-points, spin-polarised) and 12 s (324 k-points) on 4 vCPUs (Intel Xeon).", "Our DFT code, r²SCAN relaxation (8 atoms, 98 k-points, 5 steps): 11 s on 4 vCPUs (Intel Xeon).", "Our DFT code, r²SCAN single point with band energies, 2 runs (8 atoms, 98 k-points): 12 s (bands at 22 k-points) and 20 s (bands at 69 k-points) on 4 vCPUs (Intel Xeon).", "Together these used 5.1 vCPU-minutes."]}}